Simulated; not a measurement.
{"material": "amorphous Ge₃₁Sb₁₆Se₅₃", "family": "selector and phase-change alloys", "design": {"base": "Se", "second": "Ge", "second_percent": 31, "third": "Sb", "third_percent": 16, "fourth": null, "fourth_percent": 0}, "nominal_atomic_percent": {"Ge": 31.0, "Sb": 16.0, "Se": 53.0}, "method": "One cell of this glass, which learned potentials quenched from the melt and DFT then relaxed. One cell's values scatter about the glass's. The melts were cooled under a load, which was chosen to bring six trial glasses near their measured densities. So fast a quench leaves more disorder than a real glass has, and the composition may really crystallise or unmix. VASP then calculated the cells in r²SCAN+rVV10 at one k-point, without spin. A cell counts as relaxed if no force is over 0.15 eV/Å. A learned potential proposes how the ions follow a strain or a field, and directions in which it slides are pinned. That can leave one cell's modulus a fifth too high. The moduli are Voigt's averages, an upper bound. Neighbours are counted within 0.4 Å of the sum of their covalent radii but not across four-membered rings, and their means are over the atoms. The mean bond length averages each kind of bond's median. The formation energy is from the elements' crystals and molecules, whose runs had their own cutoff and k-meshes, with no correction. The electrons' responses are plain r²SCAN's. The spectrum is of independent electrons on a finer mesh, with the empty bands raised by HSE06's shift. Tauc's line is fitted where α is 100,000 to 400,000 per cm. The index is at 1550 nm, from that spectrum alone. The index leaves out the defects' absorption, below the Tauc gap or under 0.25 eV in r²SCAN. A nearly gapless cell's index can be a fifth from the others'.", "check_against_measurements": {"summary": "Against measurements on chalcogenide films and glasses, this method's mean error, and its root-mean-square error in a change, were: density 3% low and 4% (32 cases, and 1 with no value); Young's modulus 14% low and 20% (32 cases); index 7% high and 11% (18 cases); dielectric constant κ 4% high and 24% (8 cases, and 2 with no value); Tauc gap 22% low and 29% (27 cases). Over amorphous materials of all sorts, they were 1% high and 2% for 50 bond lengths, and 1% high and 13% for 53 coordination numbers. Between like materials the Tauc gap did no better than predicting no change. There were too few cases to judge dielectric constant κ. No formation energy or thermal conductivity was compared.", "properties": {"density": {"bar": "met", "least_change_taken_as_resolved": "10%"}, "Young's modulus": {"bar": "missed, with an error in a change of 20%, against a bar of 13% and 44% for predicting no change", "least_change_taken_as_resolved": "22%"}, "refractive index": {"bar": "missed, with an error in a change of 11%, against a bar of 3.5% and 22% for predicting no change", "least_change_taken_as_resolved": "13%"}, "mean bond length": {"bar": "missed, with an error in a change of 2.7% among films, against a bar of 2% and 22% for predicting no change", "least_change_taken_as_resolved": "4%"}, "mean coordination number": {"bar": "missed, with an error in a change of 13% (15% among films), against a bar of 10% and 69% for predicting no change", "least_change_taken_as_resolved": "17%"}}, "failed": {"Tauc gap, between like materials": "an error in a change of 29%, against a bar of 9% and 24% for predicting no change"}}, "atoms_in_the_cell": {"Ge": 31, "Sb": 16, "Se": 53}, "density_g_per_cm3": 4.94, "youngs_modulus_gpa": 21.901, "mean_coordination": 2.84, "mean_bond_length_angstrom": 2.554, "formation_energy_ev_per_atom": -0.145, "static_dielectric_constant": 22.165, "refractive_index": 3.382, "tauc_gap_ev": 1.123, "bulk_modulus_gpa": 18.851, "shear_modulus_gpa": 8.383, "electronic_dielectric_constant": 10.372, "hse06_gap_between_levels_at_gamma_ev": 1.257, "failures": [], "structure_from_the_learned_potential": {"cubic_cell_side_angstrom": 14.044, "positions_angstrom": {"Ge": [[4.559, 6.183, 0.178], [11.885, 8.007, 0.564], [7.87, 13.063, 7.544], [6.286, 11.801, 4.632], [7.782, 0.803, 10.817], [9.02, 8.059, 3.254], [0.317, 4.851, 13.886], [9.334, 3.572, 10.241], [13.947, 12.862, 2.708], [4.29, 4.547, 5.17], [13.827, 11.155, 7.96], [12.133, 3.726, 6.841], [11.892, 3.086, 10.515], [1.686, 12.993, 10.191], [10.392, 11.705, 10.807], [4.561, 11.783, 7.594], [11.082, 7.944, 4.653], [6.892, 3.176, 6.742], [13.9, 1.565, 0.729], [3.871, 6.104, 11.843], [7.572, 10.715, 6.538], [1.39, 8.369, 13.831], [3.027, 6.372, 2.331], [11.125, 4.205, 3.349], [1.832, 8.591, 10.106], [6.992, 12.907, 12.291], [13.956, 7.454, 7.214], [6.802, 8.588, 11.614], [9.69, 9.928, 7.593], [1.208, 4.889, 9.677], [0.472, 1.472, 7.815]], "Sb": [[12.132, 10.47, 4.49], [6.736, 0.303, 4.043], [5.886, 2.969, 2.0], [8.732, 0.942, 5.97], [9.155, 10.311, 1.713], [11.041, 6.949, 10.87], [10.815, 13.908, 4.295], [13.863, 11.744, 13.249], [3.265, 8.361, 5.303], [8.74, 6.309, 13.567], [4.038, 10.185, 13.204], [3.075, 2.307, 12.711], [4.478, 12.094, 1.375], [8.848, 0.081, 2.133], [1.237, 2.356, 4.513], [7.731, 6.726, 7.03]], "Se": [[12.56, 5.273, 9.446], [13.445, 12.587, 10.072], [11.831, 10.287, 1.727], [3.791, 3.963, 10.75], [7.175, 2.76, 9.329], [6.127, 4.365, 13.839], [8.878, 4.569, 6.27], [5.965, 8.327, 14.006], [12.49, 6.055, 4.412], [2.147, 6.825, 8.335], [2.558, 3.894, 0.623], [12.181, 1.577, 8.374], [0.584, 6.772, 1.495], [9.132, 9.755, 9.864], [2.278, 1.105, 9.38], [2.291, 12.607, 12.476], [5.709, 11.098, 11.336], [5.848, 13.893, 0.078], [11.155, 5.315, 12.912], [0.472, 1.84, 12.459], [8.681, 5.931, 10.229], [7.173, 8.091, 4.808], [5.86, 5.124, 3.482], [13.284, 8.958, 12.732], [1.606, 0.726, 2.171], [9.143, 12.232, 12.902], [9.6, 11.329, 4.247], [8.911, 2.263, 12.294], [8.956, 5.99, 2.113], [0.85, 9.231, 5.656], [9.39, 13.646, 9.418], [2.671, 11.218, 8.895], [5.869, 9.854, 7.987], [0.774, 3.712, 7.081], [12.417, 13.764, 0.836], [12.166, 2.37, 4.698], [5.643, 13.81, 8.167], [4.902, 7.593, 10.311], [6.28, 10.589, 2.592], [3.955, 11.631, 5.293], [2.275, 5.818, 4.902], [5.249, 5.217, 7.245], [10.446, 7.726, 7.015], [0.849, 0.136, 5.877], [11.371, 11.529, 7.168], [9.763, 8.713, 13.339], [1.488, 6.621, 11.815], [3.407, 8.743, 2.78], [13.445, 9.002, 9.175], [8.507, 2.668, 2.084], [12.747, 3.529, 1.339], [1.126, 11.085, 1.35], [3.811, 2.241, 5.182]]}}, "structure_relaxed_by_dft": {"cubic_cell_side_angstrom": 14.125, "positions_angstrom": {"Ge": [[4.566, 6.098, 0.206], [12.063, 8.206, 0.409], [7.889, 13.096, 7.671], [6.292, 11.791, 4.735], [7.197, 0.879, 10.856], [9.018, 8.064, 3.234], [0.329, 4.89, 13.988], [9.349, 3.546, 10.233], [0.201, 12.892, 2.923], [4.227, 4.643, 5.144], [13.862, 11.133, 7.989], [12.07, 3.826, 6.778], [11.885, 3.01, 10.485], [1.608, 12.972, 10.234], [10.512, 11.961, 10.735], [4.55, 11.725, 7.649], [11.082, 7.979, 4.615], [7.072, 3.321, 6.595], [0.126, 1.615, 1.031], [3.835, 6.16, 11.921], [7.641, 10.778, 6.636], [1.439, 8.522, 13.809], [2.865, 6.391, 2.372], [11.293, 4.219, 2.917], [1.593, 8.65, 10.159], [7.424, 13.006, 12.492], [14.026, 7.378, 7.132], [6.862, 8.687, 11.6], [9.79, 9.978, 7.642], [1.164, 4.94, 9.689], [0.32, 1.497, 7.868]], "Sb": [[12.117, 10.535, 4.426], [6.656, 0.206, 4.068], [5.846, 2.953, 1.956], [8.628, 0.895, 6.005], [9.147, 10.343, 1.67], [11.279, 6.866, 11.121], [10.835, 14.074, 4.427], [13.945, 11.992, 13.366], [3.201, 8.455, 5.33], [8.888, 6.2, 13.676], [4.312, 10.126, 13.38], [3.135, 2.347, 12.664], [4.634, 12.083, 1.463], [8.851, 0.082, 2.215], [1.34, 2.26, 4.608], [7.79, 6.751, 6.972]], "Se": [[12.593, 5.258, 9.491], [13.43, 12.48, 10.158], [11.829, 10.393, 1.667], [3.773, 4.045, 10.726], [7.283, 3.204, 9.062], [6.165, 4.271, 13.845], [9.018, 4.756, 5.953], [6.167, 8.308, 14.071], [12.478, 6.099, 4.234], [2.108, 6.913, 8.375], [2.716, 3.985, 0.466], [12.068, 1.605, 8.278], [0.508, 6.946, 1.384], [9.349, 9.86, 9.94], [2.058, 1.084, 9.505], [2.263, 12.568, 12.504], [5.931, 11.215, 11.624], [6.102, 13.831, 0.251], [11.31, 5.172, 13.17], [0.477, 1.8, 12.797], [8.941, 5.989, 10.359], [7.201, 8.178, 4.821], [5.704, 5.172, 3.348], [13.463, 9.394, 12.684], [1.937, 0.661, 2.352], [9.631, 12.169, 13.012], [9.594, 11.404, 4.194], [8.711, 2.306, 12.209], [8.877, 5.938, 2.189], [0.749, 9.254, 5.617], [9.134, 13.859, 9.61], [2.787, 11.166, 9.118], [5.934, 9.84, 8.053], [0.741, 3.72, 7.167], [12.628, 14.08, 1.417], [11.995, 2.449, 4.664], [5.591, 13.813, 8.039], [4.799, 7.757, 10.453], [6.333, 10.521, 2.722], [3.911, 11.559, 5.331], [2.171, 5.866, 4.937], [5.305, 5.375, 7.119], [10.53, 7.779, 7.002], [0.731, 0.085, 5.995], [11.456, 11.572, 7.087], [9.807, 8.656, 13.391], [1.379, 6.667, 11.893], [3.409, 8.755, 2.796], [13.359, 8.93, 9.074], [8.464, 2.676, 2.28], [13.775, 3.732, 2.027], [1.157, 11.167, 1.323], [3.863, 2.294, 5.321]]}}, "run_times": ["melt and quench on a learned NEP in LAMMPS, and an anneal on PET-MAD-S 1.6, 6 runs (100 atoms): 1,256 to 1,270 s each on 4 vCPUs (AMD EPYC).", "r²SCAN+rVV10 relaxation in VASP, 6 runs (100 atoms): 648 to 2,059 s each on 16 vCPUs (AMD EPYC).", "r²SCAN response to a field in VASP, 4 runs (100 atoms): 1,134 to 1,594 s each on 16 vCPUs (AMD EPYC, Intel Xeon).", "r²SCAN+rVV10 force constants in VASP, 4 runs (100 atoms): 498 to 809 s each on 16 vCPUs (AMD EPYC).", "r²SCAN+rVV10 elastic constants in VASP, 6 runs (100 atoms): 617 to 1,114 s each on 16 vCPUs (AMD EPYC).", "HSE06 levels in VASP, 4 runs (100 atoms): 169 to 269 s each on 16 vCPUs (AMD EPYC, Intel Xeon).", "r²SCAN optical spectrum in VASP, 4 runs (100 atoms): 338 to 662 s each on 16 vCPUs (AMD EPYC, Intel Xeon)."]}